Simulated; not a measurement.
{"formula": "Y2HfN3", "space_group": "Immm", "property": "Bader charges", "method": {"name": "r²SCAN, with Bader's analysis of the density", "program": "our DFT code", "known_error": "In our tests on over 100 crystals, our DFT code's and VASP's mean charges of an element differed by 0.01 e in the median, and by about 0.3 e at most, in perchlorates, where our DFT code's match a calculation with all the electrons."}, "notes": ["A Bader charge is not an oxidation state: in a salt it's usually smaller, and in an alloy it also counts how the atoms share the space.", "Our own script averages the atoms' charges, and gives any maximum of the density on a bond between two like atoms of a non-metal or metalloid to those atoms.", "Electrons between the atoms, as in an electride, count as an atom's unless the density has a maximum there.", "The values leave out spin–orbit coupling."], "caution": "The crystal's structure or ground state is in some doubt; see the notes after the results.", "values": {"mean_charges_e": {"Y": 1.86, "Hf": 2.21, "N": -1.98}, "mean_basin_volumes_Å3": {"Y": 12.7, "Hf": 11.7, "N": 14.5}}, "structure": {"cell": {"a": 3.338, "b": 4.76, "c": 10.132}, "sites": [["Y", "4i", 0, 0, 0.3331], ["Hf", "2a", 0, 0, 0], ["N", "2d", 0.5, 0, 0.5], ["N", "4j", 0.5, 0, 0.152]], "relaxed_in": "r²SCAN", "starting_structure": "a calculated one, made by putting other elements into a structure from the Materials Project or the Crystallography Open Database and relaxing it with the learned potential PET-OMat"}, "ground_state": {"method": "r²SCAN", "program": "our DFT code", "energy_above_hull_meV_per_atom": 22, "magnetic_order": "none"}, "notes_on_the_results": {"notes": ["The remaining notes are on the crystal's structure and ground state.", "Another structure of this formula, one from OQMD in space group P-3m1, lies 13 meV per atom below the crystal."]}, "run_times": {"this_property": ["Our DFT code, r²SCAN single point with Bader charges (6 atoms, 1,125 k-points): 12 s on 4 vCPUs (AMD EPYC)."]}}